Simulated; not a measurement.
{"formula": "Tl2Cu2NpS4", "space_group": "C2/m", "property": "lattice thermal conductivity", "of": {"temperature_K": 600}, "method": {"name": "the phonons' Boltzmann equation with three-phonon, four-phonon and isotope scattering but none by spins, and wave-like tunnelling between branches, on forces from r²SCAN", "program": "The DFT code, phono3py 4.13 and FourPhonon 1.3, with our own scripts for the force constants", "known_error": "In our tests near 300 K, some in PBEsol, crystals that were too anharmonic for this method or had imaginary modes came out at 0.3 to 4 times the measured value."}, "notes": ["The crystal is taken as perfectly ordered, and any mixing of its elements on one kind of site, as in a solid solution, would usually lower the conductivity, and greatly if their masses differ widely.", "The forces are those of the ferromagnetic state that was calculated, at 0 K. Heat that the spins carry is left out, and so is their scattering of phonons. That scattering would lower the lattice's part, above all where the spins are disordered. In our test at 300 K, MnF₂, MnO and MnTe, and NiO and Fe₂O₃ with a U, came out at 0.7 to 1.4 times their measured conductivities, but Cr₂O₃ at 3.4 times.", "Np is taken as one isotope, and the defects that radioactive decay leaves in a real crystal, which lower its conductivity, are left out.", "Wavevectors q are in the reciprocal axes of the conventional cell.", "The vibrations are calculated without spin–orbit coupling, which can shift them with such heavy atoms.", "We haven't tested the vibrations of any compound of Np, Pu, Am or Cm against measurement.", "The remaining notes are on the crystal's structure and ground state.", "A partly filled 5f shell has several states in r²SCAN, and a calculation can end in one that is up to 0.1 eV per atom above the lowest, with another gap and another ranking of the magnetic orders.", "The ground state's moments on neptunium are the spins alone, without the orbital moments that spin–orbit coupling brings. The real moments on neptunium, and their order, may be quite different, or they may vanish.", "r²SCAN puts the filled 5f levels of neptunium too high and the empty ones too low, so the real gap may be much wider than r²SCAN's.", "r²SCAN can choose the wrong magnetic order, or give one to a crystal that really has none."], "caution": "Some of these results are doubtful; see the notes after them.", "structure": {"cell": {"a": 14.276, "b": 3.944, "c": 7.688, "beta": 109.43}, "sites": [["Tl", "4i", 0.1401, 0, 0.5725], ["Cu", "4i", 0.3176, 0, 0.0128], ["Np", "2a", 0, 0, 0], ["S", "4i", 0.1988, 0, 0.1675], ["S", "4i", 0.476, 0, 0.2264]], "relaxed_in": "r²SCAN", "starting_structure": "a calculated one from the Alexandria database"}, "values": {"conductivity_W_per_m_K": null}, "ground_state": {"method": "r²SCAN", "program": "dft", "energy_above_hull_meV_per_atom": 0, "magnetic_order": "ferromagnetic", "kind_of_order_is_decided_in_this_method": false}, "notes_on_the_results": {"notes": ["The conductivity isn't settled, since in displacements as large as thermal motion's at 600 K the cubic forces are 32.2% of the harmonic ones, and we trust force constants of the lattice at rest only up to 30%. The fitted force constants give no imaginary phonon.", "Its phonons' widths are on average 13.6% of their frequencies, where we trust this perturbation theory only up to 8%. Without four-phonon scattering, whose calculated rates are unsure once they are so high, the mean width would be 8.6%. The solution itself came to 0.38 W/(m K), as a mean over directions. That and the figures below may be far off, and count as no values. In our tests, crystals that were too anharmonic mostly came out at 0.4 to 0.9 times their measured conductivities, but CuI at 4 times. The force constants were fitted to the forces in 158 randomly displaced supercells, with Born charges found by perturbation theory with PBEsol+U, on the crystal as relaxed in that, with a U of 4 eV on Np.", "By direction, the solution came to 0.45 W/(m K) along a, 0.47 along b and 0.23 along c, and its principal values are 0.21, 0.45 and 0.47. The lowest lies 4° from the normal to a and b.", "The heat capacity is 1.80 MJ/(m³ K). In displacements as large as classical thermal motion's, the cubic forces are 32% of the harmonic ones. The strongest bonds set that figure, which says little of a loosely held atom. Over all the modes, most of which carry little heat, the phonons' widths are on average 13.6% of their frequencies, and would be 8.6% without four-phonon scattering. Four-phonon collisions make 36% of the scattering of those that carry the heat.", "Half of the heat is carried by phonons below 31 cm⁻¹, and nine tenths below 224, in a spectrum that reaches 299 and whose widest gap runs from 129 to 184. Half is carried by free paths of over 1.6 nm, in modes that hold 2.1% of the heat capacity. Half is carried by phonons that are faster than 1.3 km/s, and half by those that live longer than 1.6 ps. These medians follow whichever modes still carry the heat, so more scattering can raise them. Those figures are of the mean over directions. In the worst one, half of the heat is carried by modes that hold 0.18% of the heat capacity, and the carriers' velocities have a median component that way of 0.90 km/s, and their lifetimes a median of 5.7 ps. In the best, those are 2.0%, 1.1 km/s and 1.2 ps.", "By frequency, in steps of 50 cm⁻¹ from zero, the shares of the heat are 63, 22, 3, 0, 7 and 5%. By branch, counted from the lowest at each wavevector, the first 6 carry 18, 20, 13, 3, 3 and 3%, and the other 21 together 40%.", "These are the 8 modes with the largest shares of the heat on this mesh of 1,050 wavevectors, each with its number of equivalent wavevectors, its frequency, speed and lifetime, and their joint share: branch 3 at q = (1/5, 0, 0), ×2, 17 cm⁻¹, 3.2 km/s, 19 ps, 5.0%; branch 2 at q = (1/5, 1/15, 0), ×4, 15 cm⁻¹, 1.7 km/s, 17 ps, 2.7%; branch 3 at q = (1/5, 0, −1/7), ×2, 19 cm⁻¹, 2.7 km/s, 7.4 ps, 1.9%; branch 2 at q = (1/5, 1/15, −1/7), ×4, 16 cm⁻¹, 1.6 km/s, 12 ps, 1.8%; branch 2 at q = (1/5, 0, −1/7), ×2, 11 cm⁻¹, 1.5 km/s, 20 ps, 1.6%; branch 2 at q = (0, 1/15, 1/7), ×4, 14 cm⁻¹, 1.5 km/s, 13 ps, 1.6%; branch 3 at q = (0, 1/15, 0), ×2, 19 cm⁻¹, 3.0 km/s, 5.5 ps, 1.6%; branch 1 at q = (1/5, 1/15, −1/7), ×4, 13 cm⁻¹, 1.4 km/s, 12 ps, 1.3%. The modes nearest Γ also stand for the longer waves that the mesh misses, so their shares, and those of the lowest frequencies, depend on the mesh. The four-phonon rates are sampled at random, so the lifetime and share of a mode that is scattered mostly that way can be far off.", "It would be 45% higher without four-phonon scattering, the same with one isotope of each element, and 1% lower by relaxation times, which treat every collision as resisting the flow. Tunnelling between modes gives 41% of it, or 0.16 W/(m K), which is left out of the shares of the heat above. Our own correction for the longest sound waves, which phono3py's mesh samples poorly, gives 6% of the conductivity. In grains of 100 nm, whose walls scatter every phonon, it is 0.36 W/(m K), or 95% as much. That includes 0.16 W/(m K) of tunnelling, which was calculated again with the walls' scattering added to the modes' widths. Of the heat in those grains, tunnelling aside, half is carried below 36 cm⁻¹ and nine tenths below 230, and the lowest three branches carry 47%. With tunnelling, the conductivity within such a grain is 0.42 W/(m K) along a, 0.45 along b and 0.22 along c. Tunnelling isn't calculated again for the mean values without four-phonon scattering and with one isotope of each element, but is held at 0.16 W/(m K).", "By the fitted force constants, the lowest optical mode at Γ is 27 cm⁻¹, moving the atoms mostly along b, with 100% of its kinetic energy on Tl; and the lowest mode of the waves that double the cell, at q = (0, 0, 1/2), is 14 cm⁻¹, moving the atoms mostly along b, with 55% of its kinetic energy on Tl, 21% on Np, 13% on Cu and 11% on S. Under 40 cm⁻¹ the fit can be off by tens of cm⁻¹, and can hide a weak instability. A mode can be low because its atoms are heavy, so these shares needn't show which atom is held most loosely.", "At 600 K its phonons are strongly damped. Heat then also shifts their frequencies, which is left out, and can change the value by a third or more.", "A separate calculation of its harmonic spectrum, by frozen waves, found no imaginary mode at its own wavevectors.", "The remaining notes are on the crystal's structure and ground state.", "The magnetic order is undecided, since the lowest states are too close to rank with confidence.", "The gap depends on the order: in r²SCAN and on the same k-points, another state, with opposed spins and no net moment, has a gap that is 0.05 eV wider."]}, "run_times": {"this_property": ["Drawing of randomly displaced supercells: 1 s on 4 vCPUs (Intel Xeon).", "r²SCAN single point, 154 runs (spin-polarised): from 61 s (27 atoms, 10 k-points) to 23 min (45 atoms, 10 k-points) on 16 vCPUs, summing to 9.9 h.", "r²SCAN single point, 8 runs (27 atoms, 2×2×2 k-mesh, spin-polarised): 3.9 to 6.6 min each on 4 vCPUs (Intel Xeon), summing to 40 min.", "r²SCAN single point, with its SCF unconverged (45 atoms, 10 k-points, spin-polarised): 6.4 min on 16 vCPUs (AMD EPYC).", "PBEsol+U single point, 5 runs (9 atoms, spin-polarised): from 10 s (36 k-points, light settings) to 75 s (60 k-points) on 4 vCPUs (Intel Xeon), summing to 3.2 min.", "PBEsol+U search for the lowest filling of the orbitals, 2 runs (9 atoms, 16 k-points, spin-polarised, light settings): 5 to 60 s each on 4 vCPUs (Intel Xeon).", "PBEsol+U relaxation, 2 runs (9 atoms, spin-polarised): 30 s (200 k-points, 2 steps) and 87 s (96 k-points, 10 steps) on 16 vCPUs (AMD EPYC).", "PBEsol+U single point with band energies (9 atoms, 200 k-points, bands at 184 k-points, spin-polarised): 43 s on 16 vCPUs (Intel Xeon).", "PBEsol+U single point with band energies (9 atoms, 200 k-points, bands at 29 k-points, spin-polarised): 77 s on 4 vCPUs (Intel Xeon).", "PBEsol+U DFPT permittivity and Born charges with their ground state (9 atoms, 200 k-points, 480-point k-mesh for the field's response in a reduced basis, 672-point k-mesh for the sum of the electric susceptibility, spin-polarised): 8.2 min on 16 vCPUs (Intel Xeon).", "phono3py and FourPhonon, phonon Boltzmann transport with three-phonon scattering and randomly sampled four-phonon processes, after a fit of force constants to given forces (9 atoms, 1,050 three-phonon q-points): 3.9 min on 16 vCPUs (AMD EPYC).", "Together these used 167 vCPU-hours."]}}